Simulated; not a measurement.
{"title": "The residual resistivity of NiSi2 (fluorite) with vacancies on sites of Ni, 12.1 for each 100 of all its sites, which is 36% of its Ni sites", "composition, at.%": {"Ni": 24.2, "Si": 75.8}, "the perfect crystal": "NiSi2 (fluorite), Fm-3m (225)", "series": ["The residual resistivity of NiSi2 (fluorite) with vacancies on sites of Ni", "The residual resistivity of NiSi2 (fluorite) with defects, about 12 for each 100 of all the crystal's sites", "The residual resistivity of silicides with vacancies on sites of the other element, about 12 for each 100 of all the crystal's sites"], "method": "The Kubo–Greenwood formula, summed by our own script on the levels and velocities of plane-wave PAW DFT in VASP 6.6.1, in r²SCAN, PBEsol and LDA, all on structures that PBEsol relaxed at 400 eV on 2×2×2 k-points. Each method has one self-consistent run on each cell, on 8 other inequivalent k-points, at 400 eV, with a Gaussian smearing of 0.1 eV and the PBE PAW datasets Si and Ni. These cells have no spin, since PBEsol, begun with parallel moments, had kept none over 0.15 μB by the end of its relaxation, though its iterations can lose weak ones. A periodic cell conducts perfectly by itself, so each one's conductivity, as a mean over directions, was summed with an added scattering rate η of 0.1 to 0.5 eV (a Lorentzian's half width), and fitted to 1/(ρ + aη) + cη. The result is the cells' mean ρ, and the extrapolation is our own. The atoms are at rest, so it leaves out phonons, as well as grain boundaries, surfaces, spin–orbit coupling and localisation beyond the cell.", "structures found by": "Three supercells of different shapes each had 69 Ni and 138 Si sites. In each, 25 random Ni atoms were taken out. Each cell was shaken and relaxed on the learned potential PET-MAD, and PBEsol then relaxed its atoms and its cell. The disorder is frozen in, and wasn't annealed. We didn't calculate whether the crystal would hold so much, or would hold it in this form, so a real film may instead have other defects, clusters or a second phase.", "our tests": "We compared about 680 of our results with about 3 defects for each 100 sites, in PBEsol, with the dilute limit by another method and program, which they needn't match exactly. In hosts with ample carriers, about 530 defects with no spin gave a median of 0.99 times that limit, with four fifths between 0.78 and 1.22 times, and all between 0.3 and 2.5. Another 70 weak scatterers, whose limit is under 5 µΩ·cm, gave 0.8 to 2.3 times, and 34 that were run with spin 0.2 to 1.9. In semimetals and other hosts with few carriers, 46 gave 0.1 to 3.3 times. That leaves out the cases that we call unresolved and ten whose guests lay in another place, and no larger amount was compared. The functionals share these errors, so their spread is no bound on them.", "lab check": "This method narrowly passed its lab check on crystals. r²SCAN (or PBEsol, for three with moments) was off by a factor of 1.32 on average, where our limit for passing is 1.35, against the measured residual resistivities of 21 crystals with 2 to 26% of vacancies or solutes. It gave 0.6 to 1.3 times the measured value, but 3.5 times for one nitride whose perfect crystal is unstable. It put in the right order all ten pairs that differ only in amount, and whose measured values differ by over 20%. None had interstitials or exchanged atoms, and none was of NiAl, TiN, Ru, Mo, Rh or Ir.", "results": {"r²SCAN": {"the residual resistivity, in µΩ·cm": 78.9, "the same from each cell alone, µΩ·cm": [71.7, 84.8, 80.3], "the same from η of 0.2 to 0.6 eV, µΩ·cm": 82.9, "the same for the perfect crystal, which should give zero, µΩ·cm": 1.5, "states at the Fermi level, per eV and atom": 0.29, "the perfect crystal's states there": 0.26}, "PBEsol": {"the residual resistivity, in µΩ·cm": 71.3, "the same from each cell alone, µΩ·cm": [65.4, 74.0, 74.3], "the same from η of 0.2 to 0.6 eV, µΩ·cm": 75.1, "the same for the perfect crystal, which should give zero, µΩ·cm": 0.9, "states at the Fermi level, per eV and atom": 0.32, "the perfect crystal's states there": 0.31}, "LDA": {"the residual resistivity, in µΩ·cm": 70.5, "the same from each cell alone, µΩ·cm": [65.4, 72.5, 73.7], "the same from η of 0.2 to 0.6 eV, µΩ·cm": 74.3, "the same for the perfect crystal, which should give zero, µΩ·cm": 0.8, "states at the Fermi level, per eV and atom": 0.32, "the perfect crystal's states there": 0.31}}, "the methods' range, as % of their mean": 11, "the resistivity over the number of defects for each 100 of all the sites, µΩ·cm": {"r²SCAN": 6.5, "PBEsol": 5.9, "LDA": 5.8}, "each element's rough share of the states at the Fermi level within the atoms' spheres, in r²SCAN, %": {"Ni": 53, "Si": 47}, "the relaxed cells, in PBEsol": {"density, g/cm³": 4.22, "the perfect crystal's density, g/cm³": 4.87, "swelling over the perfect crystal with as many sites, % by volume (unsure by 0.5 points or more)": -6.0, "the largest principal strain of any cell against the perfect crystal, at equal volumes, % (unsure by up to 2 points)": 0.4, "rms move of the atoms from their sites, Å": 0.13, "shortest and typical distance from an atom of the first element to the nearest of the second, Å": {"Ni–Ni": [3.57, 3.69], "Ni–Si": [2.27, 2.31], "Si–Si": [2.36, 2.46]}}, "the first cell": {"vectors, Å": [[5.269, -7.88, 7.912], [-10.545, -7.921, -2.674], [7.89, -7.932, -10.592]], "atoms, Å": [["Si", 1.26, -14.5, -9.28], ["Si", 3.85, -11.98, -6.78], ["Si", 3.94, -11.84, -9.19], ["Si", 6.45, -9.17, -6.72], ["Si", 6.49, -9.15, -9.18], ["Si", -1.39, -14.45, -9.35], ["Si", 1.24, -17.16, -6.58], ["Si", 3.93, -14.39, -4.09], ["Si", 3.93, -14.35, -6.66], ["Si", 6.7, -11.79, -4.04], ["Si", 6.6, -12.02, -6.6], ["Si", -1.45, -17.19, -6.58], ["Si", -1.39, -17.19, -9.28], ["Si", 1.31, -14.44, -6.52], ["Si", 3.97, -17.07, -4.04], ["Si", 6.6, -14.47, -1.38], ["Si", 6.68, -14.39, -4.06], ["Si", 9.25, -11.8, -1.51], ["Si", 9.08, -11.95, -3.89], ["Si", 1.3, -17.16, -3.95], ["Si", 6.67, -17.17, -1.34], ["Si", 4.08, -6.64, -6.65], ["Si", 9.39, -14.49, -1.37], ["Si", -3.86, -11.99, -9.17], ["Si", 1.26, -19.93, -4.07], ["Si", 3.87, -17.17, -1.31], ["Si", -1.47, -11.88, -9.32], ["Si", 1.41, -9.28, -6.64], ["Si", -1.43, -14.48, -6.6], ["Si", 1.34, -12.0, -3.97], ["Si", 1.47, -11.84, -6.66], ["Si", 3.92, -9.26, -3.94], ["Si", 3.87, -9.13, -6.76], ["Si", -3.96, -14.37, -6.6], ["Si", -4.06, -14.42, -9.37], ["Si", -1.48, -11.84, -6.61], ["Si", 1.32, -14.38, -4.05], ["Si", 3.93, -11.89, -1.22], ["Si", 3.8, -11.88, -4.05], ["Si", 6.72, -9.29, -1.3], ["Si", 6.6, -9.35, -3.97], ["Si", -1.41, -14.41, -3.87], ["Si", 1.42, -17.21, -1.34], ["Si", 4.02, -14.34, 1.27], ["Si", 3.93, -14.4, -1.29], ["Si", 6.65, -11.91, 1.45], ["Si", 6.66, -11.77, -1.39], ["Si", -1.46, -17.16, -1.39], ["Si", -1.42, -17.23, -3.91], ["Si", 1.31, -14.36, -1.36], ["Si", 6.53, -14.38, 1.32], ["Si", 3.82, -4.07, -4.02], ["Si", 9.15, -11.8, 1.49], ["Si", -3.86, -9.28, -6.73], ["Si", -3.86, -11.95, -6.77], ["Si", -1.21, -9.14, -3.94], ["Si", -1.34, -9.36, -6.7], ["Si", 1.23, -6.48, -3.89], ["Si", -1.35, -12.03, -4.05], ["Si", 1.15, -9.21, -1.29], ["Si", 1.25, -9.12, -3.87], ["Si", 3.88, -6.56, -1.45], ["Si", 4.07, -6.47, -3.95], ["Si", -3.88, -11.96, -4.1], ["Si", -1.29, -14.51, -1.51], ["Si", 1.34, -11.85, 1.11], ["Si", 1.18, -11.97, -1.28], ["Si", 3.94, -9.17, 1.3], ["Si", 3.98, -9.25, -1.27], ["Si", -3.91, -14.62, -1.42], ["Si", -3.79, -14.52, -4.02], ["Si", -1.2, -11.86, -1.39], ["Si", 1.4, -14.44, 1.16], ["Si", 4.11, -11.78, 3.86], ["Si", 3.91, -11.97, 1.3], ["Si", 6.59, -9.38, 3.91], ["Si", 6.67, -9.14, 1.37], ["Si", -1.33, -14.54, 1.26], ["Si", 1.35, -3.97, -3.97], ["Si", -6.56, -9.28, -4.04], ["Si", -1.41, -17.19, 1.17], ["Si", -3.91, -6.58, -4.03], ["Si", -3.95, -9.24, -4.07], ["Si", -1.23, -6.69, -1.4], ["Si", -1.15, -6.62, -4.0], ["Si", 1.31, -4.0, -1.49], ["Si", -3.97, -11.87, -1.4], ["Si", -1.21, -9.28, 1.36], ["Si", -1.22, -9.22, -1.38], ["Si", 1.31, -6.63, 1.5], ["Si", 1.31, -6.6, -1.51], ["Si", -6.67, -11.97, -1.32], ["Si", -6.64, -11.95, -4.09], ["Si", -3.97, -9.27, -1.33], ["Si", -1.26, -11.77, 1.16], ["Si", 1.35, -9.07, 3.96], ["Si", 1.18, -9.2, 1.25], ["Si", 3.81, -6.52, 4.07], ["Si", 3.85, -6.52, 1.37], ["Si", -4.04, -11.98, 1.33], ["Si", -1.4, -14.42, 3.95], ["Si", -3.92, -3.94, -1.38], ["Si", 1.32, -11.86, 3.91], ["Si", 3.98, -9.21, 6.47], ["Si", 3.93, -9.29, 4.07], ["Si", -3.95, -14.4, 3.94], ["Si", -4.04, -14.41, 1.36], ["Si", -1.37, -11.96, 3.98], ["Si", 1.18, -1.39, -1.36], ["Si", -6.65, -6.54, -1.39], ["Si", -6.62, -9.24, -1.38], ["Si", 4.0, -14.47, -9.22], ["Si", -3.89, -6.58, -1.34], ["Si", 6.48, -11.97, -9.26], ["Si", -1.21, -3.87, -1.35], ["Si", -9.29, -9.25, -1.39], ["Si", -4.01, -9.25, 1.33], ["Si", 6.71, -14.42, -6.76], ["Si", -1.37, -6.54, 1.43], ["Si", 9.19, -12.02, -6.66], ["Si", 1.38, -4.04, 1.4], ["Si", 1.25, -17.17, -9.25], ["Si", -4.02, -12.01, 3.9], ["Si", 6.6, -17.09, -4.01], ["Si", -1.26, -9.15, 3.81], ["Si", 9.28, -14.38, -4.09], ["Si", 1.29, -6.61, 3.95], ["Si", 1.33, -19.93, -6.64], ["Si", -6.64, -12.02, 1.32], ["Si", 3.96, -17.16, -6.63], ["Si", 6.48, -19.84, -4.11], ["Si", 3.92, -9.24, -9.16], ["Si", 9.27, -17.05, -4.12], ["Si", 11.78, -14.41, -1.18], ["Si", 11.72, -14.43, -4.11], ["Si", 3.96, -19.92, -3.98], ["Si", -1.3, -14.41, -11.95], ["Si", 1.37, -11.79, -9.21], ["Ni", -0.05, -15.85, -10.63], ["Ni", 2.65, -13.18, -10.6], ["Ni", 5.26, -10.53, -10.6], ["Ni", -0.09, -18.56, -7.89], ["Ni", 2.57, -15.8, -7.9], ["Ni", 7.85, -10.62, -7.96], ["Ni", 2.65, -18.54, -5.29], ["Ni", 5.32, -15.71, -5.42], ["Ni", 5.23, -18.45, -2.69], ["Ni", 7.99, -15.77, -2.68], ["Ni", -2.76, -15.78, -8.04], ["Ni", -0.06, -13.13, -7.91], ["Ni", -0.14, -15.8, -5.2], ["Ni", 5.12, -10.62, -5.45], ["Ni", 0.06, -18.6, -2.61], ["Ni", 2.64, -15.7, -2.71], ["Ni", 5.3, -13.09, -2.7], ["Ni", 5.28, -15.84, -0.05], ["Ni", 8.02, -13.15, -0.08], ["Ni", 0.06, -10.63, -5.29], ["Ni", 2.62, -7.77, -5.2], ["Ni", 2.53, -10.59, -2.52], ["Ni", 5.38, -7.98, -2.6], ["Ni", -0.01, -15.84, -0.13], ["Ni", 5.36, -10.56, 0.1], ["Ni", -5.24, -10.65, -5.46], ["Ni", -2.56, -7.88, -5.37], ["Ni", -5.27, -13.25, -2.73], ["Ni", -2.59, -10.54, -2.7], ["Ni", -2.61, -13.2, -0.12], ["Ni", 2.57, -7.84, -0.07], ["Ni", -2.69, -15.83, 2.61], ["Ni", 0.01, -13.18, 2.52], ["Ni", 2.55, -10.5, 2.56], ["Ni", 5.18, -7.84, 2.75], ["Ni", -7.94, -10.61, -2.71], ["Ni", -5.26, -7.89, -2.69], ["Ni", -2.51, -5.27, -2.7], ["Ni", -5.36, -10.61, 0.0], ["Ni", -2.58, -7.98, 0.03], ["Ni", 0.04, -5.32, 0.02], ["Ni", -2.69, -10.65, 2.63], ["Ni", -0.04, -10.52, 5.21], ["Ni", 2.51, -23.58, -5.32]]}, "run_times": ["relaxations with the learned potential PET-MAD, and not DFT, 4 runs (182 to 207 atoms): 31 to 50 s each on 4 vCPUs (AMD EPYC, Intel Xeon).", "PBEsol test for moments, in VASP, 4 runs (182 to 207 atoms): 955 to 1,742 s each on 32 vCPUs (AMD EPYC, Intel Xeon).", "PBEsol relaxation, in VASP, 5 runs (182 to 207 atoms): 252 to 3,123 s each on 32 vCPUs (AMD EPYC, Intel Xeon).", "r²SCAN single point with optical matrix elements, in VASP, 6 runs (182 to 207 atoms): 1,461 to 3,221 s each on 32 vCPUs (AMD EPYC, Intel Xeon).", "PBEsol single point with optical matrix elements, in VASP, 6 runs (182 to 207 atoms): 1,007 to 1,692 s each on 32 vCPUs (AMD EPYC, Intel Xeon).", "LDA single point with optical matrix elements, in VASP, 6 runs (182 to 207 atoms): 863 to 2,445 s each on 32 vCPUs (AMD EPYC, Intel Xeon)."]}